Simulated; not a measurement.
{"formula": "Rb3Al2Bi3", "space_group": "Cmcm", "property": "spin–orbit splittings at the band edges", "method": {"name": "r²SCAN with spin–orbit coupling", "program": "dft", "known_error": "In our tests on 11 semiconductors with no atom heavier than tellurium, r²SCAN's split-off energies were typically 5% under the measured ones (in Carrier and Wei, arXiv:cond-mat/0403409), while its gaps are usually too narrow, and its spin splittings have had only one test against measurement (Sakano et al., arXiv:1205.3005)."}, "notes": ["The bands, and so the gap, were made self-consistent with spin–orbit coupling, with no atom moved.", "The crystal has an inversion, which with time reversal keeps every level twofold, so no band's spins are split.", "Coordinates of k are in the reciprocal axes of the conventional cell.", "The remaining notes are on the crystal's structure and ground state.", "The ground state's two gaps alone don't show whether spin–orbit coupling has inverted the bands.", "Without spin–orbit coupling, the gap in r²SCAN+rVV10 of a compound of Pb, Bi or Po can be far wider than the real one, as it is in PbTe and Bi₂Te₃.", "With spin–orbit coupling a gap in r²SCAN+rVV10 is usually too narrow, unless the bands are inverted, so it needn't be nearer the real one than the gap without."], "caution": "Some of these results are doubtful; see the notes after them.", "structure": {"cell": {"a": 21.834, "b": 8.144, "c": 6.974}, "sites": [["Rb", "4c", 0, 0.141, 0.25], ["Rb", "8g", 0.1777, 0.8221, 0.25], ["Al", "8e", 0.4197, 0, 0], ["Bi", "4c", 0, 0.6878, 0.25], ["Bi", "8g", 0.1505, 0.32, 0.25]], "relaxed_in": "r²SCAN+rVV10", "starting_structure": "a guess, made by putting other elements into another crystal's structure, and relaxing or resizing it with learned potentials"}, "values": {"r²SCAN_gap_without_the_coupling_eV": 0.65, "r²SCAN_gap_with_the_coupling_eV": 0.53, "valence_top_at": "Γ", "conduction_bottom_at": "zone-boundary point k = (1, 0, 0)", "valence_spin_splitting_meV": 0, "valence_spin_splitting_coefficient_α_eV_Å": 0, "conduction_spin_splitting_meV": 0, "conduction_spin_splitting_coefficient_α_eV_Å": 0}, "ground_state": {"method": "r²SCAN+rVV10", "program": "dft", "energy_above_hull_meV_per_atom": 0, "magnetic_order": "none"}, "notes_on_the_results": {"notes": ["In so narrow a gap the coupling may have inverted the bands, which this calculation doesn't check.", "Without the coupling, neither edge is a threefold level that lies clear of the other bands, so no split-off energy is given."]}, "run_times": {"this_property": ["r²SCAN single point, 2 runs (16 atoms): 15 s (80 k-points) and 20 s (24 k-points) on 4 vCPUs.", "r²SCAN single point with band energies (16 atoms, 36 k-points, bands at 63 k-points): 10 s on 16 vCPUs (AMD EPYC).", "r²SCAN single point with band energies (16 atoms, 36 k-points, bands at 4 k-points): 12 s on 4 vCPUs (AMD EPYC).", "r²SCAN+SOC single point with band energies (16 atoms, 24 k-points, with a search for the band edges over many further k-points): 21 s on 16 vCPUs (AMD EPYC).", "Together these used 11 vCPU-minutes."]}}